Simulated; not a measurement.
{"formula": "CsK2RhO4", "space_group": "I-42m", "property": "effective masses", "method": {"name": "r²SCAN without spin–orbit coupling or phonons, as the bare bands' conductivity masses, averaged over each edge's carriers at 300 K", "program": "The DFT code and BoltzTraP2 26.3.1"}, "notes": ["A carrier's mass is the harmonic mean over directions.", "The distance to the next band is the least at one k-point, among the states within 0.1 eV of the edge.", "Values are capped at 50 mₑ. A heavier mass is only rough, and the interpolation's noise can make it far too light.", "Coordinates of k are in the reciprocal axes of the conventional cell.", "The remaining notes are on the crystal's structure and ground state.", "In our tests on compounds of Rh, Ir, Pd, Pt or Au with oxygen or a halogen, the gap in r²SCAN was typically 30 to 50% narrower than HSE06's, which may itself be too wide."], "caution": "Some of these results are doubtful; see the notes after them.", "structure": {"cell": {"a": 6.554, "c": 7.765}, "sites": [["Cs", "2a", 0, 0, 0], ["K", "4d", 0, 0.5, 0.25], ["Rh", "2b", 0, 0, 0.5], ["O", "8i", 0.1678, 0.1678, 0.3735]], "relaxed_in": "r²SCAN", "starting_structure": "a calculated one from the Alexandria database"}, "values": {"electron_mass_mₑ": 7.0, "electron_masses_by_direction_mₑ": {"in the ab plane": 5.8, "along c": 12}, "electron_density_of_states_mass_mₑ": 12, "effective_density_of_conduction_states_at_300_K_per_cm3": 1.1e+21, "conduction_bottom_at": "near k = (0.36, 0, 0)", "distance_to_the_next_conduction_band_eV": 0.0, "hole_mass_mₑ": 8.3, "hole_masses_by_direction_mₑ": {"in the ab plane": 5.7, "along c": "over 50"}, "hole_density_of_states_mass_mₑ": 14, "effective_density_of_valence_states_at_300_K_per_cm3": 1.4e+21, "valence_top_at": "zone-boundary point k = (0.5, 0.5, 0.5)", "distance_to_the_next_valence_band_eV": 0.12}, "ground_state": {"method": "r²SCAN", "program": "dft", "energy_above_hull_meV_per_atom": 64, "magnetic_order": "none"}, "notes_on_the_results": {"notes": ["Holes, whose edge lies at the zone-boundary point k = (0.5, 0.5, 0.5): 5.68 mₑ in the ab plane and 88 along c, with a harmonic mean of 8.26. Their density-of-states mass, with all bands and valleys, is 14.5 mₑ. At the edge's own wavevector, the next band lies 0.27 eV lower. Among the states within 0.1 eV of the edge, that vertical distance falls to about 0.12 eV.", "The gap of these bands, 1.12 eV, is well under HSE06's with spin–orbit coupling, 2.54, but HSE06 can overstate the gaps of such compounds, so either may be the nearer."], "on_the_method": {"known_error": "We have no test on bands as narrow as its electrons' and holes', whose masses depend strongly on the functional, and whose real carriers often hop as small polarons."}}, "run_times": {"this_property": ["r²SCAN single point with band energies, 3 runs (8 atoms, 75 k-points): from 6 s (bands at 34 k-points) to 13 s (bands at 40 k-points) on 4 vCPUs, summing to 26 s.", "r²SCAN single point with band energies, 3 runs (8 atoms, 75 k-points): from 10 s (bands at 192 k-points) to 29 s (bands at 320 k-points) on 16 vCPUs (Intel Xeon), summing to 65 s.", "BoltzTraP2, band interpolation and Boltzmann transport (8 atoms, 5 bands, 230 irreducible k-points): 8 s on 4 vCPUs (AMD EPYC).", "Together these used 20 vCPU-minutes."]}}